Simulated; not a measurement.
{"material": "Sr₀.₅Ca₀.₅TiO₃/La₀.₅Bi₀.₅Al₀.₅Sc₀.₅O₃ on La₀.₅Bi₀.₅Al₀.₅Sc₀.₅O₃(001)", "family": "junctions of perovskite oxides", "design": {"substrate": "La0.5Bi0.5Al0.5Sc0.5O3", "face": "001", "first": "Sr0.5Ca0.5TiO3", "second": "La0.5Bi0.5Al0.5Sc0.5O3"}, "junction": "Sr₀.₅Ca₀.₅TiO₃/La₀.₅Bi₀.₅Al₀.₅Sc₀.₅O₃ on La₀.₅Bi₀.₅Al₀.₅Sc₀.₅O₃(001)", "structure": "perovskite", "substrate": "La₀.₅Bi₀.₅Al₀.₅Sc₀.₅O₃", "face": "(001)", "method": {"program": "dft", "version": "0.2.0 for most permittivities and relaxations of superlattices", "settings": "PAW at 520 eV. Each layer is relaxed in r²SCAN as a strained bulk crystal. Its band edges are those of a dielectric-dependent hybrid, which is PBE0 with its share of exact exchange set once to the inverse of the layer's electronic permittivity in r²SCAN. r²SCAN adds the shifts from a finer k-mesh and from spin–orbit coupling. The potentials at the atoms of an r²SCAN superlattice line up the two layers, whose middles are held while the interfaces relax, and the barriers are the mean of its two interfaces'."}, "check_against_measurements": {"summary": "The barrier for holes was compared with five measured junctions (Schafranek et al., 2011; Treske et al., 2015; Baniecki et al., 2017; Kim et al., 2019; Hoffmann et al., 2026), which are too few for a verdict. Two of the five are photoemission values that their authors think 0.3 and 0.4 eV too small, and two more junctions were left out since laboratories disagree. Its mean error was 0.58 eV in a value, more than the measured values' mean size of 0.34 eV, and 0.43 eV in a change between two junctions, which beats predicting no change (0.73 eV) only through one of the five. Two barriers calculated as 1.1 eV were measured as 0.16 and 0.30 eV, and one calculated as −0.54 eV as 0.15 eV. HSE06, which hadn't been chosen beforehand, did better on the same five, with 0.37 eV in a value and 0.16 eV in a change. The barrier for electrons did worse than predicting no change, with a mean error of 1.2 eV on six junctions, whose values were derived from valence offsets and gaps, or from tunnelling fits that their authors call underestimates (Kim et al., 2017 and 2019; Cho et al., 2021). Alloys and the gaps are unchecked.", "properties": {"barrier for holes": {"bar": "missed, with too few cases, an error in a change of 0.43 eV, against a bar of 0.35 and 0.73 for predicting no change, and an error in a value of 0.58 eV, against a bar of 0.17", "least_change_taken_as_resolved": "0.75 eV"}}, "failed": {"barrier for electrons": "an error in a change of 0.83 eV, against a bar of 0.13 and 0.27 for predicting no change"}}, "warnings": "An alloy is one small ordered cell, the interfaces are undoped, and the atoms don't vibrate. Whether a layer could be grown, or would relax its strain, separate or take another structure, is untested. Each bulk layer keeps a centre of inversion, so a ferroelectric is calculated unpolarised. The superlattice's free planes can polarise. In five junctions with a titanate, barring their moves in the plane changed the r²SCAN line-up by up to 0.05 eV. Relaxed in the DFT code's r²SCAN, eleven alloys' lattice constants lay from 0.1% below to 0.8% above the interpolated ones, so an alloy's strains can be out by that much. Two B cations in equal amounts are in rock-salt order, whose gap may be far from a random alloy's. The layers share an AO plane at one interface and a BO₂ plane at the other, and the barriers are the mean of the two. Those planes leave no charge even where the cations' valences differ, so any electron gas is left out.", "definitions": "The barrier for electrons is the second layer's conduction edge less the first's, and that for holes is the first's valence edge less the second's. Of the four methods, the last is the result, and the only one that the check against measurements speaks of. The substrate only sets the lattice in the plane. Strain is positive under tension, against a lattice that in an alloy is interpolated linearly between calculated ones.", "barriers_from_the_first_layer_into_the_second_eV": {"r²SCAN": {"electrons": 1.475, "holes": -0.458}, "HSE06": {"electrons": 1.251, "holes": -0.649}, "dielectric-dependent hybrid": {"electrons": 1.329, "holes": -0.538}, "that hybrid with spin–orbit coupling": {"electrons": 0.622, "holes": -0.541}}, "calculated_alignment": "staggered (type II)", "layers": [{"material": "Sr₀.₅Ca₀.₅TiO₃", "is_an_ordered_model_of_an_alloy": true, "strains_along_the_cell_vectors_in_the_plane_percent": [1.35, 1.35], "principal_strains_in_the_plane_percent": [1.35, 1.35], "strain_along_the_growth_percent": -0.73, "mean_bonds_A": {"Ti–O": 1.967}, "mean_B_O_B_angles_degrees": {"in the plane": 164.2, "across the plane": 160.4}, "electronic_permittivity_r2scan": 5.69, "share_of_exact_exchange": 0.176, "orbitals_of_the_edges_r2scan": {"valence": {"O 2p": 0.993, "Ti 3d": 0.006}, "conduction": {"O 2p": 0.024, "Ti 3d": 0.976}}, "gap_eV": {"r²SCAN": 2.479, "HSE06": 3.567, "dielectric-dependent hybrid": 3.635, "that hybrid with spin–orbit coupling": 3.63}, "structure_before_relaxing_A": {"symbols": ["O", "O", "O", "O", "O", "O", "O", "O", "O", "O", "O", "O", "Ti", "Ti", "Ti", "Ti", "Sr", "Ca", "Sr", "Ca"], "cell": [[5.536, 0.0, 0.0], [0.0, 5.536, 0.0], [0.0, 0.0, 7.662877]], "positions": [[1.2456, 1.5224, -0.191558], [4.0136, 1.2456, 0.191558], [1.5224, 4.2904, -0.191558], [4.2904, 4.0136, 0.191558], [0.27682, 0.0, 1.915719], [2.49118, 2.768, 1.915719], [1.2456, 1.5224, 4.022996], [4.0136, 1.2456, 3.639881], [1.5224, 4.2904, 4.022996], [4.2904, 4.0136, 3.639881], [-0.27682, 0.0, 5.747158], [3.04482, 2.768, 5.747158], [0.0, 0.0, 0.0], [2.768, 2.768, 0.0], [0.0, 0.0, 3.831439], [2.768, 2.768, 3.831439], [2.768, 0.0, 1.915719], [0.0, 2.768, 1.915719], [2.768, 0.0, 5.747158], [0.0, 2.768, 5.747158]]}, "structure_after_relaxing_A": {"symbols": ["O", "O", "O", "O", "O", "O", "O", "O", "O", "O", "O", "O", "Ti", "Ti", "Ti", "Ti", "Sr", "Ca", "Sr", "Ca"], "cell": [[5.536, 0.0, 0.0], [0.0, 5.536, 0.0], [0.0, 0.0, 7.668662]], "positions": [[1.243081, 1.525844, 7.363031], [4.036787, 1.268074, 0.072595], [1.499213, 4.267926, 7.596067], [4.292919, 4.010156, 0.305632], [0.233748, 0.224435, 1.917166], [2.457659, 2.632587, 1.917166], [1.243081, 1.525844, 4.139963], [4.036787, 1.268074, 3.761736], [1.499213, 4.267926, 3.906926], [4.292919, 4.010156, 3.528699], [5.302252, -0.224435, 5.751497], [3.078341, 2.903413, 5.751497], [0.0, 0.0, -0.0], [2.768, 2.768, -0.0], [0.0, 0.0, 3.834331], [2.768, 2.768, 3.834331], [2.795078, -0.057265, 1.917166], [0.022737, 2.673039, 1.917166], [2.740922, 0.057265, 5.751497], [-0.022737, 2.862961, 5.751497]]}}, {"material": "La₀.₅Bi₀.₅Al₀.₅Sc₀.₅O₃", "is_an_ordered_model_of_an_alloy": true, "strains_along_the_cell_vectors_in_the_plane_percent": [0.0, 0.0], "principal_strains_in_the_plane_percent": [0.0, 0.0], "strain_along_the_growth_percent": 0.28, "mean_bonds_A": {"Al–O": 1.926, "Sc–O": 2.093}, "mean_B_O_B_angles_degrees": {"in the plane": 154.2, "across the plane": 154.2}, "electronic_permittivity_r2scan": 5.31, "share_of_exact_exchange": 0.188, "orbitals_of_the_edges_r2scan": {"valence": {"O 2p": 0.812, "La 4f": 0.006, "Bi 6s": 0.168}, "conduction": {"O 2s": 0.06, "O 2p": 0.132, "Al 3s": 0.005, "Al 3p": 0.008, "Sc 3d": 0.069, "La 5d": 0.061, "La 4f": 0.025, "Bi 6p": 0.634}}, "gap_eV": {"r²SCAN": 3.496, "HSE06": 4.169, "dielectric-dependent hybrid": 4.425, "that hybrid with spin–orbit coupling": 3.711}, "structure_before_relaxing_A": {"symbols": ["O", "O", "O", "O", "O", "O", "O", "O", "O", "O", "O", "O", "Al", "Sc", "Sc", "Al", "La", "Bi", "La", "Bi"], "cell": [[5.536, 0.0, 0.0], [0.0, 5.536, 0.0], [0.0, 0.0, 7.829]], "positions": [[1.2456, 1.5224, -0.195727], [4.0136, 1.2456, 0.195727], [1.5224, 4.2904, -0.195727], [4.2904, 4.0136, 0.195727], [0.276797, 0.0, 1.95725], [2.491203, 2.768, 1.95725], [1.2456, 1.5224, 4.110227], [4.0136, 1.2456, 3.718773], [1.5224, 4.2904, 4.110227], [4.2904, 4.0136, 3.718773], [-0.276797, 0.0, 5.87175], [3.044797, 2.768, 5.87175], [0.0, 0.0, 0.0], [2.768, 2.768, 0.0], [0.0, 0.0, 3.9145], [2.768, 2.768, 3.9145], [2.768, 0.0, 1.95725], [0.0, 2.768, 1.95725], [2.768, 0.0, 5.87175], [0.0, 2.768, 5.87175]]}, "structure_after_relaxing_A": {"symbols": ["O", "O", "O", "O", "O", "O", "O", "O", "O", "O", "O", "O", "Al", "Sc", "Sc", "Al", "La", "Bi", "La", "Bi"], "cell": [[5.536, 0.0, 0.0], [0.0, 5.536, 0.0], [0.015039, -0.001395, 7.850606]], "positions": [[1.101248, 1.560033, 7.506598], [3.980224, 1.093525, 0.264314], [1.570814, 4.44108, 7.586292], [4.449791, 3.974572, 0.344009], [0.397471, 0.155307, 1.874515], [2.301021, 2.807094, 2.045428], [1.260139, 1.642248, 4.296377], [3.8682, 1.21477, 3.650998], [1.682838, 4.319835, 4.199608], [4.2909, 3.892357, 3.554229], [5.153568, -0.156701, 5.976092], [3.250018, 2.727512, 5.805178], [0.0, -0.0, -0.0], [2.768, 2.768, -0.0], [0.007519, -0.000697, 3.925303], [2.775519, 2.767303, 3.925303], [2.812413, -0.170317, 1.97308], [-0.016273, 2.558127, 1.944043], [2.738625, 0.168923, 5.877526], [0.031311, 2.976478, 5.906564]]}}], "superlattice": {"thicknesses_A": {"La₀.₅Bi₀.₅Al₀.₅Sc₀.₅O₃": 21.6, "Sr₀.₅Ca₀.₅TiO₃": 24.9}, "atoms_held": [1, 3, 6, 8, 11, 14, 17, 20, 23, 26, 29, 31, 34, 36, 39, 42, 45, 48, 51, 53, 56, 59, 63, 66, 70, 73, 76, 79, 82, 85, 89, 92, 95, 98, 102, 105, 108, 111, 115, 118], "structure_before_relaxing_A": {"symbols": ["O", "O", "O", "O", "O", "O", "O", "O", "O", "O", "O", "O", "O", "O", "O", "O", "O", "O", "O", "O", "O", "O", "O", "O", "O", "O", "O", "O", "O", "O", "O", "O", "O", "Al", "Al", "Al", "Sc", "Sc", "Sc", "Sc", "Sc", "Al", "Al", "Al", "La", "La", "La", "Bi", "Bi", "Bi", "La", "La", "Bi", "Bi", "Bi", "O", "O", "O", "O", "O", "O", "O", "O", "O", "O", "O", "O", "O", "O", "O", "O", "O", "O", "O", "O", "O", "O", "O", "O", "O", "O", "O", "O", "O", "O", "O", "O", "O", "O", "O", "O", "O", "O", "O", "Ti", "Ti", "Ti", "Ti", "Ti", "Ti", "Ti", "Ti", "Ti", "Ti", "Ti", "Ti", "Ti", "Sr", "Sr", "Sr", "Ca", "Ca", "Ca", "Sr", "Sr", "Sr", "Sr", "Ca", "Ca", "Ca"], "cell": [[5.536, 0.0, 0.0], [0.0, 5.536, 0.0], [0.041357, -0.003836, 46.512318]], "positions": [[1.127566, 1.557592, 46.16831], [1.101248, 1.560033, 7.506598], [1.116287, 1.558638, 15.357204], [3.995263, 1.09213, 8.11492], [4.010302, 1.090735, 15.965526], [1.597132, 4.438639, 46.248004], [1.570814, 4.44108, 7.586292], [1.585853, 4.439685, 15.436898], [4.46483, 3.973177, 8.194615], [4.479869, 3.971782, 16.045221], [0.397471, 0.155307, 1.874515], [0.41251, 0.153912, 9.725121], [0.427549, 0.152517, 17.575727], [2.301021, 2.807094, 2.045428], [2.31606, 2.805699, 9.896034], [2.331099, 2.804304, 17.74664], [1.260139, 1.642248, 4.296377], [1.275178, 1.640853, 12.146983], [1.290217, 1.639458, 19.997589], [3.8682, 1.21477, 3.650998], [3.883239, 1.213375, 11.501604], [3.898278, 1.21198, 19.35221], [1.682838, 4.319835, 4.199608], [1.697877, 4.31844, 12.050214], [1.712916, 4.317045, 19.90082], [4.2909, 3.892357, 3.554229], [4.305939, 3.890962, 11.404835], [4.320978, 3.889567, 19.255441], [5.153568, 5.379299, 5.976092], [5.168607, 5.377904, 13.826698], [3.250018, 2.727512, 5.805178], [3.265057, 2.726117, 13.655784], [3.280096, 2.724722, 21.50639], [0.0, -0.0, -0.0], [0.015039, 5.534605, 7.850606], [0.030078, 5.53321, 15.701212], [2.783039, 2.766605, 7.850606], [2.798078, 2.76521, 15.701212], [0.007519, 5.535303, 3.925303], [0.022558, 5.533908, 11.775909], [0.037597, 5.532513, 19.626515], [2.775519, 2.767303, 3.925303], [2.790558, 2.765908, 11.775909], [2.805597, 2.764513, 19.626515], [2.812413, 5.365683, 1.97308], [2.827452, 5.364288, 9.823686], [2.842491, 5.362893, 17.674292], [5.519727, 2.558127, 1.944043], [5.534766, 2.556732, 9.794649], [5.549805, 2.555337, 17.645255], [2.738625, 0.168923, 5.877526], [2.753664, 0.167528, 13.728132], [0.031311, 2.976478, 5.906564], [0.04635, 2.975083, 13.75717], [0.061389, 2.973688, 21.607776], [1.284438, 1.522008, 23.200701], [1.284438, 1.522008, 30.869363], [1.284438, 1.522008, 38.538025], [4.078144, 1.264238, 23.578927], [4.078144, 1.264238, 31.247589], [4.078144, 1.264238, 38.916251], [4.036787, 1.268074, 0.072595], [1.54057, 4.26409, 23.433737], [1.54057, 4.26409, 31.102399], [1.54057, 4.26409, 38.771061], [4.334276, 4.00632, 23.811964], [4.334276, 4.00632, 31.480626], [4.334276, 4.00632, 39.149288], [4.292919, 4.010156, 0.305632], [0.275105, 0.220599, 25.423498], [0.275105, 0.220599, 33.09216], [0.275105, 0.220599, 40.760822], [2.499016, 2.628751, 25.423498], [2.499016, 2.628751, 33.09216], [2.499016, 2.628751, 40.760822], [1.284438, 1.522008, 27.646295], [1.284438, 1.522008, 35.314957], [1.284438, 1.522008, 42.983619], [4.078144, 1.264238, 27.268068], [4.078144, 1.264238, 34.93673], [4.078144, 1.264238, 42.605392], [1.54057, 4.26409, 27.413258], [1.54057, 4.26409, 35.08192], [1.54057, 4.26409, 42.750582], [4.334276, 4.00632, 27.035031], [4.334276, 4.00632, 34.703693], [4.334276, 4.00632, 42.372355], [5.343609, 5.307729, 21.589167], [5.343609, 5.307729, 29.257829], [5.343609, 5.307729, 36.926491], [5.343609, 5.307729, 44.595153], [3.119698, 2.899577, 29.257829], [3.119698, 2.899577, 36.926491], [3.119698, 2.899577, 44.595153], [0.041357, 5.532164, 23.506332], [0.041357, 5.532164, 31.174994], [0.041357, 5.532164, 38.843656], [2.809357, 2.764164, 23.506332], [2.809357, 2.764164, 31.174994], [2.809357, 2.764164, 38.843656], [2.768, 2.768, -0.0], [0.041357, 5.532164, 27.340663], [0.041357, 5.532164, 35.009325], [0.041357, 5.532164, 42.677987], [2.809357, 2.764164, 27.340663], [2.809357, 2.764164, 35.009325], [2.809357, 2.764164, 42.677987], [2.836435, 5.474899, 25.423498], [2.836435, 5.474899, 33.09216], [2.836435, 5.474899, 40.760822], [0.064094, 2.669203, 25.423498], [0.064094, 2.669203, 33.09216], [0.064094, 2.669203, 40.760822], [2.782279, 0.053429, 21.589167], [2.782279, 0.053429, 29.257829], [2.782279, 0.053429, 36.926491], [2.782279, 0.053429, 44.595153], [5.55462, 2.859125, 29.257829], [5.55462, 2.859125, 36.926491], [5.55462, 2.859125, 44.595153]]}, "structure_after_relaxing_A": {"symbols": ["O", "O", "O", "O", "O", "O", "O", "O", "O", "O", "O", "O", "O", "O", "O", "O", "O", "O", "O", "O", "O", "O", "O", "O", "O", "O", "O", "O", "O", "O", "O", "O", "O", "Al", "Al", "Al", "Sc", "Sc", "Sc", "Sc", "Sc", "Al", "Al", "Al", "La", "La", "La", "Bi", "Bi", "Bi", "La", "La", "Bi", "Bi", "Bi", "O", "O", "O", "O", "O", "O", "O", "O", "O", "O", "O", "O", "O", "O", "O", "O", "O", "O", "O", "O", "O", "O", "O", "O", "O", "O", "O", "O", "O", "O", "O", "O", "O", "O", "O", "O", "O", "O", "O", "Ti", "Ti", "Ti", "Ti", "Ti", "Ti", "Ti", "Ti", "Ti", "Ti", "Ti", "Ti", "Ti", "Sr", "Sr", "Sr", "Ca", "Ca", "Ca", "Sr", "Sr", "Sr", "Sr", "Ca", "Ca", "Ca"], "cell": [[5.536, 0.0, 0.0], [0.0, 5.536, 0.0], [0.041357, -0.003836, 46.512318]], "positions": [[1.313787, 1.456591, 46.255054], [1.101248, 1.560033, 7.506598], [1.088154, 1.584057, 15.378052], [3.995263, 1.09213, 8.11492], [3.979586, 1.073043, 15.937507], [1.488948, 4.237913, 46.347422], [1.570814, 4.44108, 7.586292], [1.581263, 4.449642, 15.446856], [4.46483, 3.973177, 8.194615], [4.468487, 3.983842, 16.033475], [0.35251, 0.057361, 1.854034], [0.41251, 0.153912, 9.725121], [0.393866, 0.183985, 17.550842], [2.614806, 2.776161, 1.946543], [2.31606, 2.805699, 9.896034], [2.382809, 2.781353, 17.725578], [1.357164, 1.581601, 4.275069], [1.275178, 1.640853, 12.146983], [1.2037, 1.684303, 19.863152], [3.934363, 1.291698, 3.613923], [3.883239, 1.213375, 11.501604], [3.86479, 1.195419, 19.391235], [1.647186, 4.283562, 4.161189], [1.697877, 4.31844, 12.050214], [1.66844, 4.298805, 19.786087], [4.227762, 3.972405, 3.590173], [4.305939, 3.890962, 11.404835], [4.358453, 3.817168, 19.396197], [5.160963, 5.358775, 5.966434], [5.168607, 5.377904, 13.826698], [3.257699, 2.747533, 5.808143], [3.265057, 2.726117, 13.655784], [3.160082, 2.774501, 21.546368], [-0.016595, 0.000706, 0.009922], [0.015039, 5.534605, 7.850606], [0.009068, 5.52924, 15.684647], [2.783039, 2.766605, 7.850606], [2.827028, 2.774433, 15.691867], [0.023517, 5.581435, 3.878917], [0.022558, 5.533908, 11.775909], [0.043667, 5.551307, 19.598287], [2.753725, 2.783958, 3.932394], [2.790558, 2.765908, 11.775909], [2.752634, 2.748038, 19.626694], [2.724779, 5.445987, 1.931825], [2.827452, 5.364288, 9.823686], [2.843109, 5.364229, 17.684865], [5.068686, 2.695935, 1.881774], [5.534766, 2.556732, 9.794649], [5.642396, 2.512983, 17.632425], [2.733965, 0.158869, 5.861394], [2.753664, 0.167528, 13.728132], [0.020533, 3.017691, 5.895636], [0.04635, 2.975083, 13.75717], [-0.105747, 3.026949, 21.387119], [1.305558, 1.446833, 23.259025], [1.284438, 1.522008, 30.869363], [1.29881, 1.561223, 38.553024], [4.09, 1.229252, 23.66623], [4.078144, 1.264238, 31.247589], [4.081596, 1.278919, 38.948879], [4.085584, 1.276364, 0.269228], [1.558389, 4.226577, 23.390706], [1.54057, 4.26409, 31.102399], [1.567485, 4.293874, 38.767239], [4.31111, 3.955892, 23.825434], [4.334276, 4.00632, 31.480626], [4.363471, 4.017171, 39.165066], [4.246745, 4.101674, 0.309608], [0.298972, 0.160216, 25.444476], [0.275105, 0.220599, 33.09216], [0.285371, 0.192875, 40.781927], [2.473525, 2.643835, 25.433245], [2.499016, 2.628751, 33.09216], [2.481752, 2.662142, 40.786772], [1.299092, 1.538673, 27.6614], [1.284438, 1.522008, 35.314957], [1.241231, 1.524953, 43.001109], [4.097612, 1.257623, 27.250409], [4.078144, 1.264238, 34.93673], [4.04528, 1.22013, 42.584254], [1.566299, 4.270559, 27.450557], [1.54057, 4.26409, 35.08192], [1.549717, 4.25399, 42.843348], [4.358039, 4.008093, 27.045525], [4.334276, 4.00632, 34.703693], [4.330539, 3.954181, 42.439294], [5.267764, 5.289168, 21.634074], [5.338914, 5.309665, 29.26527], [5.343609, 5.307729, 36.926491], [5.310323, 5.383274, 44.649535], [3.133261, 2.888977, 29.263487], [3.119698, 2.899577, 36.926491], [3.148281, 2.797243, 44.636524], [0.019423, 5.627203, 23.542889], [0.041357, 5.532164, 31.174994], [0.004162, 5.461783, 38.889663], [2.791743, 2.837736, 23.518694], [2.809357, 2.764164, 31.174994], [2.752821, 2.718926, 38.83122], [2.570861, 2.764072, -0.040513], [-0.046252, 5.483491, 27.342155], [0.041357, 5.532164, 35.009325], [0.033555, 5.617226, 42.77296], [2.703514, 2.749338, 27.360774], [2.809357, 2.764164, 35.009325], [2.81532, 2.82335, 42.677394], [2.798728, 5.478076, 25.436683], [2.836435, 5.474899, 33.09216], [2.81759, 5.463752, 40.774865], [0.00224, 2.650252, 25.43682], [0.064094, 2.669203, 33.09216], [0.031828, 2.63109, 40.770784], [2.745431, 0.138335, 21.567599], [2.765233, 0.051546, 29.270897], [2.782279, 0.053429, 36.926491], [2.795714, 0.080811, 44.61348], [5.518174, 2.840574, 29.276578], [5.55462, 2.859125, 36.926491], [5.52005, 2.939748, 44.584264]]}}, "run_times": ["r²SCAN relaxation of a strained layer in the DFT code, 4 runs (20 atoms): 43 to 122 s each on 16 vCPUs (Intel Xeon).", "r²SCAN bands and permittivity of a strained layer in the DFT code, 2 runs (20 atoms): 114 to 264 s each on 16 vCPUs (Intel Xeon).", "r²SCAN, HSE06, dielectric-dependent hybrid and spin–orbit levels of a strained layer in the DFT code, 2 runs (20 atoms): 179 to 247 s each on 16 vCPUs (Intel Xeon).", "r²SCAN relaxation of the superlattice (120 atoms): 352 s on 16 vCPUs (Intel Xeon)."]}